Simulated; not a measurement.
{"formula": "RbY(TeO3)2", "space_group": "Pnma", "property": "relaxed structure and ground state", "method": {"name": "HSE06", "program": "VASP 6.6.1", "in_general": "The crystal is relaxed with density functional theory in VASP, a plane-wave PAW code, using HSE06, a hybrid functional with a quarter of exact exchange at short range, with spin. DFT starts from a learned potential's guess (PET-MAD or PET-OMat) where that lies near the starting structure, and from the starting structure too where the guess goes far. A few collinear magnetic orders are tried wherever a moment survives, and the relaxation keeps the starting symmetry unless such an order lowers it. All this is at 0 K, for perfectly ordered crystals, without zero-point energy, spin–orbit coupling, a Hubbard U or long-range dispersion forces. VASP gives the energies, forces and stresses, and our own optimiser moves the atoms and the cell, with the stress corrected for the finite cutoff."}, "values": {"volume_Å3_per_atom": 18.95, "density_g_per_cm3": 4.61, "formation_energy_eV_per_atom": -1.923, "magnetic_order": "none"}, "structure": {"cell": {"a": 13.931, "b": 6.024, "c": 9.03}, "sites": [["Rb", "4c", 0.1244, 0.25, -0.0051], ["Y", "4c", 0.4001, 0.25, 0.7995], ["Te", "4c", 0.1965, 0.25, 0.5151], ["Te", "4c", 0.4304, 0.25, 0.2103], ["O", "4c", 0.3238, 0.25, 0.5773], ["O", "4c", 0.4766, 0.25, 0.0189], ["O", "8d", 0.0003, 0.515, 0.7884], ["O", "8d", 0.2028, 0.0117, 0.3858]], "relaxed_in": "HSE06", "starting_structure": "a measured one from the Crystallography Open Database", "before_relaxation": {"space_group": "Pnma", "cell": {"a": 13.728, "b": 6.041, "c": 8.632}, "sites": [["Rb", "4c", 0.1349, 0.25, 0.0065], ["Y", "4c", 0.4079, 0.25, 0.7876], ["Te", "4c", 0.1952, 0.25, 0.5048], ["Te", "4c", 0.4224, 0.25, 0.2177], ["O", "4c", 0.3275, 0.25, 0.5574], ["O", "4c", 0.4779, 0.25, 0.0215], ["O", "8d", 0.0092, 0.5141, 0.8013], ["O", "8d", 0.1981, 0.0138, 0.3682]]}}, "measured": ["Measured at 298 K: a = 13.728 Å, b = 6.041 Å and c = 8.632 Å (Kim et al., Inorganic Chemistry, 2014; COD 4341955). The relaxed volume is 5.9% larger. In the measured cell, the relaxed fractional coordinates put every atom within 0.18 Å of its measured place."], "notes_on_the_results": {"notes": ["Relaxed RbY(TeO₃)₂: space group Pnma, 40 atoms in the primitive cell, 18.95 Å³ per atom, 4.61 g/cm³", "Neighbours: Rb has 8 O at 2.98 to 3.19 Å. Y has 6 O (1 at 2.25, 2 at 2.26 and 3 at 2.27 Å) [YO₆ octahedron]. Te1 and Te2 have 3 O at 1.84 to 1.86 Å [TeO₃ trigonal pyramid]. O1 and O3 have 1 Te at 1.85 to 1.86 Å, 1 Y at 2.26 to 2.27 Å and 2 Rb at 2.98 to 3.19 Å. O2 has 1 Te at 1.84 Å and 1 Y at 2.25 Å. O4 has 1 Te at 1.85 Å, 1 Y at 2.27 Å and 1 Rb at 3.04 Å.", "Formation energy: −1.923 eV per atom, from bcc Rb (space group Im-3m), hcp Y (space group P6_3/mmc, ferromagnetic in the lowest state that our search found in HSE06, unlike the real metal; the moments lower it by about 50 meV per atom), trigonal Te (space group P3_121) and O₂ molecules.", "Magnetism: no moments.", "r²SCAN had relaxed the crystal to 18.17 Å³ per atom.", "Band gap (HSE06): no result, since the search for the band edges couldn't be completed."]}, "run_times": {"this_calculation": ["The learned potential PET-MAD, first guess at the structure, which DFT may not use (40 atoms): 11 s on 4 vCPUs (Intel Xeon).", "VASP, r²SCAN single point, 2 runs (40 atoms): 6.8 min (2 k-points) and 25 min (8 k-points, spin-polarised, light settings) on 4 vCPUs (AMD EPYC).", "VASP, r²SCAN single point, 2 runs (40 atoms, 36 k-points): 6.8 to 11 min each on 16 vCPUs (AMD EPYC).", "The learned potential PET-OMat, finite-difference Hessian to precondition DFT's relaxation, 2 runs (40 atoms): 13 to 17 s each on 4 vCPUs (AMD EPYC).", "VASP, r²SCAN relaxation (40 atoms, 8 k-points, 5 steps): 29 min on 16 vCPUs (Intel Xeon).", "VASP, HSE06 relaxation (40 atoms, 2 k-points, 10 steps): 78 min on 32 vCPUs (Intel Xeon).", "VASP, r²SCAN single point with band energies (40 atoms, 12 k-points, bands at 87 k-points): 28 min on 16 vCPUs (AMD EPYC).", "VASP, HSE06 single point with band energies and its r²SCAN start, with its SCF unconverged (40 atoms, 4 k-points, bands at 1 k-point, light settings): 19 min on 16 vCPUs (AMD EPYC).", "Together these used 69 vCPU-hours."]}}